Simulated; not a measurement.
{"formula": "Cs2CaCdCl6", "space_group": "Fm-3m", "property": "band gap", "method": {"name": "HSE06, without phonons or spin–orbit coupling, but for the values that name the coupling", "program": "dft"}, "structure": {"cell": {"a": 10.582}, "sites": [["Cs", "8c", 0.25, 0.25, 0.25], ["Ca", "4a", 0, 0, 0], ["Cd", "4b", 0.5, 0.5, 0.5], ["Cl", "24e", 0.2537, 0, 0]], "relaxed_in": "r²SCAN+rVV10", "starting_structure": "a calculated one from the Alexandria database"}, "values": {"band_gap_eV": 5.62, "gap_type": "direct", "valence_top_at": "Γ", "conduction_bottom_at": "Γ", "least_direct_gap_eV": 5.62, "band_gap_with_spin_orbit_eV": 5.6}, "ground_state": {"method": "r²SCAN+rVV10", "program": "dft", "energy_above_hull_meV_per_atom": 0, "band_gap_eV": 4.84, "magnetic_order": "none"}, "notes_on_the_results": {"notes": ["The gap with spin–orbit coupling is HSE06's, less the 0.02 eV that the coupling takes from the gap in r²SCAN on this structure."], "on_the_method": {"known_error": "In our tests on ten ionic halides to which it gave 4 to 6 eV, HSE06 was 1.1 to 2.6 eV narrower than the measured band gap."}}, "run_times": {"this_property": ["HSE06 single point with band energies (10 atoms, 16 k-points, bands at 2 k-points): 14 s on 16 vCPUs (Intel Xeon).", "r²SCAN single point, 2 runs (10 atoms): 4 s (3×3×3 k-mesh) and 6 s (5×5×5 k-mesh) on 4 vCPUs (Intel Xeon).", "r²SCAN single point with band energies, 2 runs (10 atoms, 3×3×3 k-mesh): 5 s (bands at 2 k-points) and 9 s (bands at 20 k-points) on 4 vCPUs (Intel Xeon).", "r²SCAN+SOC single point with band energies (10 atoms, 3×3×3 k-mesh, with a search for the band edges over many further k-points): 6 s on 16 vCPUs (AMD EPYC).", "Together these used 6.9 vCPU-minutes.", "Of these, the runs added for a study of the band edges with spin–orbit coupling (methods run: r²SCAN, r²SCAN+SOC) used 3.2 vCPU-minutes.", "A calculation may also rest on runs that weren't added for it."]}}